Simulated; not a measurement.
{"formula": "NaPu3S4", "space_group": "Cmmm", "property": "relaxed structure and formation energy", "method": {"name": "r²SCAN", "program": "dft", "known_error": "On compounds of Pa to Cm in our tests, with or without rVV10, it missed over 50 measured formation enthalpies by 0.07 to 0.08 eV per atom and 147 volumes by 2.2% on average."}, "notes": ["A learned potential took the relaxation's first steps, and DFT finished it. No distortion of lower symmetry was looked for, except any that an order of spins or orbitals brings, so the crystal may be unstable against one.", "The values with spin–orbit coupling rest on a further run, with no atom moved and the spins started along c. All the others leave it out. With Pa to Cm we haven't tested the coupling's effect on the formation energy against measurement, and it can differ much between functionals and between programs.", "The hull is built from a list of measured and predicted phases of these elements, in the same method. Most of those were relaxed by a learned potential and then loosely by DFT, which in a few left the potential's cell as it was.", "In our tests the cohesive energies of Th to Cm missed by up to 1 eV per atom.", "The density takes Pu's mass number as 244.", "The states at the Fermi level are averaged over about 0.1 eV.", "A label such as Pu1 counts that element's sites, in the structure's order.", "Our list of phases has no other structure of this formula, so none was compared.", "A partly filled 5f shell has several states in r²SCAN, and a calculation can end in one that is up to 0.1 eV per atom above the lowest, with another gap and another ranking of the magnetic orders. In our tests, r²SCAN's volumes for metals with moments on plutonium ran from 6% too small to 10% too large.", "The moments on plutonium are the spins alone, without the orbital moment, which opposes the spin and is usually as large or larger. The real moments on plutonium, and their order, may be quite different, and in many such metals they vanish. With five 5f electrons plutonium's real moment is about 1 μB at most, and with six it is zero, so a larger spin here doesn't mean a larger real moment.", "Plutonium has no stable isotope, so this crystal is radioactive.", "DFT can miss strong correlation in the 5f bands of plutonium, so the real states at the Fermi level may be quite different.", "r²SCAN can give a metal moments that are too large, or that the real one lacks, and can choose the wrong order."], "values": {"formation_energy_eV_per_atom": -2.057, "energy_above_hull_meV_per_atom": 3, "cohesive_energy_eV_per_atom": 4.88, "band_gap_eV": 0.0, "states_at_fermi_level_per_eV_per_atom": 0.6, "unenhanced_sommerfeld_coefficient_mJ_per_K2_per_mol_of_atoms": 1.41, "density_g_per_cm3": 7.9, "volume_Å3_per_atom": 23.2, "magnetic_order": "ferromagnetic", "kind_of_order_is_decided_in_this_method": true, "net_moment_μB_per_formula_unit": 16.98, "formation_energy_with_spin_orbit_eV_per_atom": -2.011, "band_gap_with_spin_orbit_eV": 0.0, "states_at_fermi_level_with_spin_orbit_per_eV_per_atom": 0.73, "dimensions_of_bonding": 3, "is_polar": false, "nearest_neighbours_Å": {"Pu–S": 2.83, "Na–S": 2.85}, "neighbours": {"Na": "6 S (2 at 2.85 and 4 at 2.88 Å) [NaS₆ octahedron]", "Pu1": "6 S (4 at 2.83 and 2 at 2.84 Å) [PuS₆ octahedron]", "Pu2": "6 S (2 at 2.84 and 4 at 2.86 Å) [PuS₆ octahedron]", "S1": "4 Pu (2 at 2.83 and 2 at 2.84 Å) and 2 Na at 2.88 Å", "S2": "5 Pu (1 at 2.84 and 4 at 2.86 Å) and 1 Na at 2.85 Å"}, "lowest_mixture_of_other_formulas": [{"formula": "PuS", "space_group": "R-3m", "share_of_atoms": 0.5, "formation_energy_eV_per_atom": -2.183, "structure_is_from": "the Materials Project"}, {"formula": "NaPuS2", "space_group": "R-3m", "share_of_atoms": 0.5, "formation_energy_eV_per_atom": -1.938, "structure_is_by_analogy": true}], "energy_above_that_mixture_meV_per_atom": 3}, "structure": {"cell": {"a": 8.129, "b": 11.378, "c": 4.013}, "sites": [["Na", "2a", 0, 0, 0], ["Pu", "2b", 0.5, 0, 0], ["Pu", "4f", 0.25, 0.25, 0.5], ["S", "4h", 0.2549, 0, 0.5], ["S", "4i", 0, 0.2506, 0]], "relaxed_in": "r²SCAN", "before_relaxation": {"source": "a calculated one from the Alexandria database", "space_group": "Cmmm", "cell": {"a": 8.007, "b": 11.284, "c": 3.995}, "sites": [["Na", "2a", 0, 0, 0], ["Pu", "2b", 0.5, 0, 0], ["Pu", "4f", 0.25, 0.25, 0.5], ["S", "4h", 0.2592, 0, 0.5], ["S", "4i", 0, 0.2536, 0]]}}, "notes_on_the_results": {"notes": ["Through its 6 S, Na shares edges with 2 Na and 10 Pu, and corners with 6 Pu. Through its 6 S, Pu1 shares edges with 2 Na and 10 Pu, and corners with 6 Na. Through its 6 S, Pu2 shares edges with 4 Na and 8 Pu, and corners with 6 Pu (Pu–S–Pu 178 to 180°).", "The formation energy is relative to bcc Na, distorted δ-Pu (not its usual form, antiferromagnetic in r²SCAN, unlike the real metal) and orthorhombic S₈.", "The relaxed crystal is itself among the listed phases, one from Alexandria."]}, "run_times": {"relaxation_and_ground_state": ["The learned potential PET-OMat, first guess at the structure, which DFT may not use (8 atoms): 7 s on 4 vCPUs (AMD EPYC).", "r²SCAN single point, 5 runs (8 atoms, spin-polarised): from 63 s (54 k-points) to 2.6 min (256 k-points, light settings) on 4 vCPUs (Intel Xeon), summing to 9.9 min.", "r²SCAN single point, 9 runs (spin-polarised): from 35 s (8 atoms, 240 k-points, light settings) to 3.2 min (16 atoms, 216 k-points) on 16 vCPUs, summing to 12 min.", "r²SCAN relaxation, 4 runs (spin-polarised): from 52 s (8 atoms, 224 k-points, 5 steps) to 4.0 min (16 atoms, 120 k-points, 5 steps) on 16 vCPUs, summing to 7.4 min.", "r²SCAN single point with band energies, 3 runs (8 atoms, 432 k-points, spin-polarised): from 74 s (bands at 15 k-points) to 92 s (bands at 185 k-points) on 16 vCPUs (Intel Xeon), summing to 4.2 min.", "r²SCAN single point with density of states (8 atoms, 147 k-points, 1,176-point k-mesh for the density of states, spin-polarised): 59 s on 16 vCPUs (Intel Xeon).", "r²SCAN+SOC single point with density of states (8 atoms, 147 k-points, 1,176-point k-mesh for the density of states): 1.7 min on 16 vCPUs (AMD EPYC).", "Together these used 7.7 vCPU-hours."]}}